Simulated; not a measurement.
{"formula": "ZnZrN2", "space_group": "P3m1", "property": "point defect", "of": {"defect": "Al on Zr's site"}, "method": {"name": "HSE06 supercell at one k-point, with the atoms held where r²SCAN left them after a search in PBEsol, and corrected for its size", "program": "VASP 6.6.1, with our DFT code for the band gap and the permittivities, and pydefect 0.10.1 for the correction", "known_error": "Only two deep acceptors' levels were checked, which were 0.06 and 0.13 eV deeper than measured."}, "notes": ["Charges from +1 to −1 were calculated, in a supercell of 72 atoms whose images lie 9.8 Å apart. There, at one mean-value k-point, away from Γ, VASP relaxed nine defect structures with PBEsol, and then, with r²SCAN, the best at each charge that the defect held. A relaxation stops, often at its first step in the second functional, once it is predicted to gain under 4 meV more in the first or 8 meV in the second, and that gain is counted. One that runs out of steps may have up to 50 meV left. The size correction (after Kumagai and Oba) uses a static permittivity of 14 to 48 by axis.", "Only the nearest neighbours are listed, so longer bonds may be left out.", "The remaining notes are on the crystal's structure and ground state.", "The gap in r²SCAN is typically 20 to 30% too narrow, by our tests."], "caution": "Some of these results are doubtful; see the notes after them.", "values": {"host_band_gap_eV": 3.21, "stable_charges": [0, -1], "transition_levels": [{"charges": "0/-1", "above_valence_band_eV": null, "below_conduction_band_eV": null}]}, "structure": {"cell": {"a": 3.279, "c": 5.274}, "sites": [["Zn", "1a", 0, 0, 0], ["Zr", "1b", "1/3", "2/3", 0.4479], ["N", "1a", 0, 0, 0.6332], ["N", "1c", "2/3", "1/3", 0.1898]], "relaxed_in": "r²SCAN", "starting_structure": "a calculated one from the Materials Project"}, "ground_state": {"method": "r²SCAN", "program": "our DFT code", "energy_above_hull_meV_per_atom": 0, "magnetic_order": "none"}, "notes_on_the_results": {"notes": ["VASP then ran HSE06 on two of the defect's structures and on the perfect cell, with the atoms held. Those are the states that were stable in r²SCAN or might become so, and the hybrid hasn't tested any other charge. The valence-band top is the perfect cell's highest level, moved by r²SCAN's step from its k-point to the true top, and the gap of 3.2 eV is HSE06's by our DFT code.", "A carrier is widely spread in the hybrid. In so small a cell its exchange with itself and the size correction then make its level too deep, so that isn't settled. In our tests such acceptors came out 0.15 to 0.35 eV deeper than measured.", "As the Fermi level rises through the gap, the defect's charge goes from 0 to −1. (0/−1) isn't settled, and came out 0.08 eV above the valence-band top and 3.13 eV below the conduction-band bottom. No positive state was found to be stable in the gap.", "Counting from the valence-band top, the study from r²SCAN's energies, in the same gap, has (0/−1) shallow, under 0.01 eV from the valence-band top by a hydrogen-like model.", "At a charge of −1, it has 4 N at 1.90 to 2.52 Å, where Zr had 6 N at 2.13 to 2.33 Å (of which 2 N are now 2.55 Å away), and lies 0.3 Å off the site. At a charge of 0, with one unpaired electron and 49% of the atoms' spin on six N, it has 3 N at 1.92 Å, where Zr had 6 N at 2.13 to 2.33 Å (of which 3 N are now 2.56 Å away), and lies 0.3 Å off the site.", "At a charge of 0 a carrier has a wide orbital, which in so small a cell gains up to 0.15 eV too much by exchange with itself, so it may be bound that much less.", "HSE06 often makes so wide a gap too narrow, by a few tenths of an eV or, in the widest, by over 2 eV, so levels may lie further from one edge or both than is given, and one just inside the true gap may be missed."]}, "run_times": {"this_property": ["Our DFT code, r²SCAN single point (4 atoms, 240 k-points): 5 s on 4 vCPUs (AMD EPYC).", "Our DFT code, HSE06 single point with band energies, 2 runs (4 atoms, 240 k-points): 15 s (bands at 1 k-point) and 16 s (bands at 2 k-points) on 16 vCPUs (AMD EPYC).", "Our DFT code, r²SCAN single point with band energies (4 atoms, 450 k-points, bands at 4 k-points): 5 s on 4 vCPUs (AMD EPYC).", "Our DFT code, r²SCAN DFPT Γ-point phonons, permittivity and Born charges with their ground state (4 atoms, 240 k-points, further k-points of its own for the field's response): 20 s on 4 vCPUs (AMD EPYC).", "pydefect, finite-size charge corrections, 12 runs: 2 to 4 s each on 4 vCPUs (AMD EPYC), summing to 34 s.", "Its runs, timed or not, include those on the perfect crystal, and the semilocal search for the defect's structures."]}}